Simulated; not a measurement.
{"formula": "Au2GaTa2Se4", "space_group": "P3m1", "property": "magnetic ground state among collinear orders", "method": {"name": "r²SCAN+rVV10", "program": "dft", "known_error": "On metals with no moment on V to Ni or in an f shell in our tests, it told rightly whether a magnet has a net moment or is an antiferromagnet in 4 of 7, gave moments to 7 of 18 that have no magnetic order, and made weak magnets' moments several times too large. Its competing phases and elements may have used any of our builds. Put on one zero, their energies agreed within 0.13 meV per atom in nine of ten, but about one magnetic run in fifty ended in another state."}, "notes": ["The moments are spins alone, and a site's is that within a sphere whose radius is about 0.4 of its atom's shortest bond.", "A label such as Ta1 counts that element's sites, in the structure's order.", "The values with spin–orbit coupling rest on a further run, with no atom moved and the spins started along c. All the others leave it out.", "The magnetic orders were compared without spin–orbit coupling, which is strong on Ta, and can change which is lowest."], "caution": "Some of these results are doubtful; see the notes after them.", "values": {"magnetic_order": "antiferromagnetic", "kind_of_order_is_decided_in_this_method": false, "net_moment_μB_per_formula_unit": 0.0, "site_moments_μB": {"Ta1": [0.36, -0.36]}, "with_spin_orbit": {"sizes_of_spin_moments_μB": {"Ta": 0.23}}, "without_it_on_the_same_k_points": {"sizes_of_spin_moments_μB": {"Ta": {"from": 0.02, "to": 0.34}}}, "list_of_orders": [{"order": "the ground state's order (spins opposed in all of the Ta1–Ta1 pairs at 18.48 Å)", "energy_meV_per_magnetic_atom": -4.4}, {"order": "parallel spins (0.2 μB on Ta)", "energy_meV_per_magnetic_atom": 0}, {"order": "no moments", "energy_meV_per_magnetic_atom": 10.6}]}, "structure": {"cell": {"a": 3.419, "c": 18.513}, "sites": [["Au", "1a", 0, 0, 0], ["Au", "1a", 0, 0, 0.1812], ["Ga", "1b", "1/3", "2/3", 0.0899], ["Ta", "1a", 0, 0, 0.7612], ["Ta", "1b", "1/3", "2/3", 0.4122], ["Se", "1a", 0, 0, 0.3223], ["Se", "1a", 0, 0, 0.5016], ["Se", "1b", "1/3", "2/3", 0.671], ["Se", "1b", "1/3", "2/3", 0.8524]], "relaxed_in": "r²SCAN+rVV10", "starting_structure": "a calculated one from the Alexandria database"}, "ground_state": {"method": "r²SCAN+rVV10", "program": "dft", "energy_above_hull_meV_per_atom": 99}, "notes_on_the_results": {"notes": ["By their coarse meshes of k-points, the list's energies can be several meV off.", "The magnetic order is undecided, since the lowest states are too close to rank with confidence. One of them has a net moment of 0.8 μB per formula unit, and the values are for another. Spins are parallel out to 18.09 Å, and opposed in all of the Ta1–Ta1 pairs at 18.51 Å and in all at 18.83 Å. The spins form alternating (001) layers, 18.5 Å apart. DFT often gives a metal weak moments that the real one lacks, so this one's may not be real.", "This is the lowest state found from nine collinear starts. The list's distances and energies, per magnetic atom, are from rougher runs with fewer k-points, on the structure relaxed from parallel spins. With the two compared states relaxed and with the full k-points, this state lies 2.2 meV per magnetic atom below parallel spins. The atoms that count as magnetic here are half of the Ta."]}}